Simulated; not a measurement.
{"formula": "ZnPd2PtO6", "space_group": "Cmmm", "property": "electric field gradients and quadrupole couplings", "method": {"name": "r²SCAN", "program": "dft", "known_error": "In our tests on 74 crystals, 83 quadrupole couplings of various elements lay typically 10% from the measured ones, and within 25% four times in five, though small ones can be far off."}, "notes": ["The gradients are for atoms at rest. Vzz is the tensor's principal value of largest size. A coupling is the size of eQVzz/h, for the isotope's tabulated quadrupole moment Q (Stone, IAEA, INDC(NDS)-0833, 2021). A site's number counts its element's sites in the structure's order.", "Spin–orbit coupling is left out, which can move the gradients at and beside Pt. In our tests it moved some heavy elements' by next to nothing, and Bi's in Bi₂Se₃ by over half."], "caution": "Some of these results are doubtful; see the notes after them.", "structure": {"cell": {"a": 7.127, "b": 9.913, "c": 3.132}, "sites": [["Zn", "2a", 0, 0, 0], ["Pd", "4f", 0.25, 0.25, 0.5], ["Pt", "2b", 0.5, 0, 0], ["O", "4j", 0, 0.1492, 0.5], ["O", "8p", 0.2079, 0.3733, 0]], "relaxed_in": "r²SCAN", "starting_structure": "a calculated one from the Open Quantum Materials Database"}, "values": {"sites": {"Zn": {"Vzz_1e21_V_per_m2": 6.72, "asymmetry": 0.34, "Vzz_axis": "along a", "isotope": "67Zn", "quadrupole_coupling_size_MHz": 19.8, "highest_NQR_line_MHz": 5.82}, "Pd": {"Vzz_1e21_V_per_m2": null}, "Pt": {"Vzz_1e21_V_per_m2": null}, "O1": {"Vzz_1e21_V_per_m2": -12.4, "asymmetry": 0.49, "isotope": "17O", "quadrupole_coupling_size_MHz": 7.66, "highest_NQR_line_MHz": 2.2}, "O2": {"Vzz_1e21_V_per_m2": -10.3, "asymmetry": 0.09, "isotope": "17O", "quadrupole_coupling_size_MHz": 6.4, "highest_NQR_line_MHz": 1.92}}}, "ground_state": {"method": "r²SCAN", "program": "dft", "energy_above_hull_meV_per_atom": 37, "magnetic_order": "none"}, "notes_on_the_results": {"notes": ["In 10²¹ V/m², Vzz comes out as −1.82 (asymmetry 0.74) at Pd and +15.0 (asymmetry 0.19) at Pt. That isn't given as a value, since it's what is left of large parts that cancel, on which our codes have disagreed.", "At O1 and O2, a coarser mesh of k-points may change the gradient by up to a quarter, or by 0.04 × 10²¹ V/m² where it is small.", "The remaining notes are on the crystal's structure and ground state.", "The ground state's bands, in r²SCAN, touch or overlap only slightly, and that functional can close a real gap."]}, "run_times": {"this_property": ["r²SCAN single point with electric field gradients, 2 runs (10 atoms): 12 s (1,620 k-points) and 20 s (3,456 k-points) on 16 vCPUs (AMD EPYC)."]}}